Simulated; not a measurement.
{"formula": "MoNi4Pd", "space_group": "F-43m", "property": "relaxed structure and formation energy", "method": {"name": "r²SCAN", "program": "dft", "known_error": "On magnetic metals in our tests, it missed measured formation enthalpies by 0.08 eV per atom and volumes by 2% on average. Its competing phases and elements may have used any of our builds. Put on one zero, their energies agreed within 0.13 meV per atom in nine of ten, but about one magnetic run in fifty ended in another state."}, "notes": ["A learned potential took the relaxation's first steps, and DFT finished it. No distortion of lower symmetry was looked for, except any that an order of spins or orbitals brings, so the crystal may be unstable against one.", "The hull is built from a list of measured and predicted phases of these elements, in the same method. Most of those were relaxed by a learned potential and then loosely by DFT, which in a few left the potential's cell as it was.", "In our tests the cohesive energies of 22 transition metals missed by 0.4 eV per atom on average, and a compound carries its elements' errors in proportion.", "The states at the Fermi level are averaged over about 0.1 eV.", "The formation energy is relative to bcc Mo, ferromagnetic fcc Ni and fcc Pd (ferromagnetic in r²SCAN, unlike the real metal; the moments lower that metal by about 10 meV per Pd atom).", "Our list of phases has no other structure of this formula, so none was compared."], "caution": "Some of these results are doubtful; see the notes after them.", "structure": {"cell": {"a": 6.574}, "sites": [["Mo", "4a", 0, 0, 0], ["Ni", "16e", 0.625, 0.625, 0.625], ["Pd", "4c", 0.25, 0.25, 0.25]], "relaxed_in": "r²SCAN", "before_relaxation": {"source": "a calculated one from the Alexandria database", "space_group": "F-43m", "cell": {"a": 6.644}, "sites": [["Mo", "4a", 0, 0, 0], ["Ni", "16e", 0.6253, 0.6253, 0.6253], ["Pd", "4c", 0.25, 0.25, 0.25]]}}, "values": {"formation_energy_eV_per_atom": -0.025, "energy_above_hull_meV_per_atom": 24, "cohesive_energy_eV_per_atom": 4.75, "band_gap_eV": 0.0, "states_at_fermi_level_per_eV_per_atom": 0.79, "unenhanced_sommerfeld_coefficient_mJ_per_K2_per_mol_of_atoms": 1.87, "density_g_per_cm3": 10.22, "volume_Å3_per_atom": 11.84, "magnetic_order": "ferromagnetic", "kind_of_order_is_decided_in_this_method": false, "net_moment_μB_per_formula_unit": 1.08, "dimensions_of_bonding": 3, "is_polar": false, "nearest_neighbours_Å": {"Ni–Ni": 2.32, "Mo–Ni": 2.73, "Ni–Pd": 2.73}, "neighbours": {"Mo": "12 Ni at 2.73 Å and 4 Pd at 2.85 Å", "Ni": "6 Ni (3 at 2.32 and 3 at 2.33 Å), 3 Mo at 2.73 Å and 3 Pd at 2.73 Å [icosahedron]", "Pd": "12 Ni at 2.73 Å and 4 Mo at 2.85 Å"}, "lowest_mixture_of_other_formulas": [{"formula": "MoNi3", "space_group": "Pmmn", "share_of_atoms": 0.583, "formation_energy_eV_per_atom": -0.054, "structure_is_from": "the Materials Project"}, {"formula": "Ni", "share_of_atoms": 0.229}, {"formula": "MoPd8", "space_group": "I4/mmm", "share_of_atoms": 0.188, "formation_energy_eV_per_atom": -0.092, "structure_is_from": "Alexandria"}], "energy_above_that_mixture_meV_per_atom": 24}, "notes_on_the_results": {"notes": ["The magnetic order is undecided, since the lowest states are too close to rank with confidence. DFT often gives a metal weak moments that the real one lacks, so this one's may not be real."]}, "run_times": {"relaxation_and_ground_state": ["The learned potential PET-OMat, first guess at the structure, which DFT may not use (6 atoms): 6 s on 4 vCPUs (AMD EPYC).", "r²SCAN single point, 9 runs: from 6 s (6 atoms, 9×9×9 k-mesh, light settings) to 62 s (12 atoms, 432 k-points, spin-polarised, light settings) on 4 vCPUs (AMD EPYC), summing to 2.9 min.", "r²SCAN single point, 2 runs (12 atoms, spin-polarised): 15 s (432 k-points, light settings) and 24 s (864 k-points) on 16 vCPUs (AMD EPYC).", "r²SCAN relaxation, 2 runs (6 atoms, 8×8×8 k-mesh, 4 steps): 9 s and 16 s (spin-polarised) on 4 vCPUs (AMD EPYC).", "r²SCAN relaxation (12 atoms, 256 k-points, spin-polarised, 4 steps): 24 s on 16 vCPUs (AMD EPYC).", "r²SCAN single point, 2 runs (spin-polarised, light settings): 4.5 min (6 atoms, 9×9×9 k-mesh) and 5.0 min (12 atoms, 432 k-points) on 4 vCPUs (AMD EPYC).", "r²SCAN single point (12 atoms, 432 k-points, spin-polarised, light settings): 2.8 min on 16 vCPUs (AMD EPYC).", "r²SCAN single point with band energies (6 atoms, 12×12×12 k-mesh, bands at 108 k-points, spin-polarised): 40 s on 4 vCPUs (AMD EPYC).", "Together these used 1.9 vCPU-hours."]}}